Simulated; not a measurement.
{"formula": "TiCr2", "space_group": "P6_3/mmc", "property": "relaxed structure and ground state", "method": {"name": "revPBE", "program": "dft", "in_general": "The crystal is relaxed with density functional theory in a plane-wave PAW code, using revPBE, a GGA functional, with spin. DFT starts from a learned potential's guess (PET-MAD or PET-OMat) where that lies near the starting structure, and from the starting structure too where the guess goes far. A few collinear magnetic orders are tried wherever a moment survives, and the relaxation keeps the starting symmetry unless such an order lowers it. All this is at 0 K, for perfectly ordered crystals, without zero-point energy, spin–orbit coupling, a Hubbard U or long-range dispersion forces."}, "values": {"volume_Å3_per_atom": 13.68, "density_g_per_cm3": 6.15, "formation_energy_eV_per_atom": -0.082, "band_gap_eV": 0.0, "magnetic_order": "none"}, "structure": {"cell": {"a": 4.906, "c": 7.873}, "sites": [["Ti", "4f", "1/3", "2/3", 0.0606], ["Cr", "2a", 0, 0, 0], ["Cr", "6h", 0.83, 0.66, 0.25]], "relaxed_in": "revPBE", "starting_structure": "a measured one from the Crystallography Open Database", "before_relaxation": {"space_group": "P6_3/mmc", "cell": {"a": 4.932, "c": 8.005}, "sites": [["Ti", "4f", "1/3", "2/3", 0.0625], ["Cr", "2a", 0, 0, 0], ["Cr", "6h", 0.833, 0.666, 0.25]]}}, "measured": ["Measured at an unlisted temperature: a = 4.932 Å and c = 8.005 Å (Dopovidi Akademii Nauk Ukrains'koi RSR, Seriya A: Fiziko-Tekhnichni ta Matematichni Nauki, page 837, 1970; COD 1525361). The relaxed volume is 2.7% smaller. In the measured cell, the relaxed fractional coordinates put every atom within 0.03 Å of its measured place."], "notes_on_the_results": {"notes": ["Relaxed TiCr₂: space group P6_3/mmc, 12 atoms in the primitive cell, 13.68 Å³ per atom, 6.15 g/cm³", "Neighbours: Ti has 12 Cr (3 at 2.81 and 9 at 2.87 Å) and 4 Ti (1 at 2.98 and 3 at 2.99 Å). Cr1 has 6 Cr at 2.44 Å and 6 Ti at 2.87 Å [icosahedron]. Cr2 has 6 Cr (2 at 2.40, 2 at 2.44 and 2 at 2.50 Å) and 6 Ti (2 at 2.81 and 4 at 2.87 Å) [icosahedron].", "Formation energy: −0.082 eV per atom, from hcp Ti (space group P6_3/mmc) and antiferromagnetic bcc Cr (space group Im-3m).", "Magnetism: no moments. No lower state came from starting with parallel or opposed spins.", "Band gap (revPBE): none, so it is a metal. The density of states at the Fermi level, averaged over about 0.1 eV, is 0.60 per eV per atom."]}, "run_times": {"this_calculation": ["revPBE single point, 14 runs (12 atoms): from 6 s (75 k-points, spin-polarised) to 38 s (245 k-points, spin-polarised, light settings) on 4 vCPUs (AMD EPYC), summing to 3.1 min.", "revPBE single point, 6 runs (spin-polarised, light settings): from 13 s (12 atoms, 245 k-points) to 40 s (24 atoms, 160 k-points) on 16 vCPUs, summing to 2.4 min.", "revPBE relaxation (12 atoms, 320 k-points, 6 steps): 15 s on 4 vCPUs (AMD EPYC).", "revPBE relaxation (12 atoms, 700 k-points, 5 steps): 7 s on 16 vCPUs (AMD EPYC).", "revPBE single point with band energies (12 atoms, 320 k-points, bands at 138 k-points): 21 s on 4 vCPUs (AMD EPYC).", "Together these used 55 vCPU-minutes."]}}